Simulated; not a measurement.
{"formula": "BHSe", "space_group": "C2/m", "property": "effective masses", "method": {"name": "r²SCAN+rVV10 without spin–orbit coupling or phonons, as the bare bands' conductivity masses, averaged over each edge's carriers at 300 K", "program": "The DFT code and BoltzTraP2 26.3.1", "known_error": "In our tests against HSE06 with spin–orbit coupling, r²SCAN's mean masses were 8% off for the electrons of 12 semiconductors and 13% off for the holes of nine, which were mostly too light."}, "notes": ["A carrier's mass is the harmonic mean over directions.", "The distance to the next band is the least at one k-point, among the states within 0.1 eV of the edge.", "Coordinates of k are in the reciprocal axes of the conventional cell.", "The remaining notes are on the crystal's structure and ground state.", "The gap in r²SCAN+rVV10 is typically 20 to 30% too narrow, by our tests."], "values": {"electron_mass_mₑ": 0.44, "electron_masses_by_direction_mₑ": {"along b": 0.18, "along [101]": 1.2, "at 23° from c": 2.2}, "electron_density_of_states_mass_mₑ": 0.76, "effective_density_of_conduction_states_at_300_K_per_cm3": 1.7e+19, "conduction_bottom_at": "zone-boundary point k = (1, 0, −0.5)", "distance_to_the_next_conduction_band_eV": 1.22, "hole_mass_mₑ": 0.76, "hole_masses_by_direction_mₑ": {"along b": 0.3, "at 3° from c": 3.5, "at 3° from the normal to the bc plane": 3.7}, "hole_density_of_states_mass_mₑ": 3.6, "effective_density_of_valence_states_at_300_K_per_cm3": 1.7e+20, "valence_top_at": "zone-boundary point k = (1, 0, 0)", "distance_to_the_next_valence_band_eV": 0.02}, "structure": {"cell": {"a": 11.121, "b": 3.261, "c": 4.867, "beta": 90.52}, "sites": [["B", "4i", 0.1549, 0, 0.435], ["H", "4i", 0.0764, 0, 0.2671], ["Se", "4i", 0.336, 0, 0.3006]], "relaxed_in": "r²SCAN+rVV10", "starting_structure": "a calculated one from the Alexandria database"}, "ground_state": {"method": "r²SCAN+rVV10", "program": "dft", "energy_above_hull_meV_per_atom": 67, "magnetic_order": "none"}, "run_times": {"this_property": ["r²SCAN+rVV10 single point with band energies, 2 runs (6 atoms, 135 k-points): 10 s (bands at 256 k-points) and 14 s (bands at 181 k-points) on 4 vCPUs (Intel Xeon).", "r²SCAN+rVV10 single point with band energies, 3 runs (6 atoms, 135 k-points): from 4 s to 8 s (both of those: bands at 320 k-points) on 16 vCPUs (Intel Xeon), summing to 17 s.", "BoltzTraP2, band interpolation and Boltzmann transport (6 atoms, 3 bands, 693 irreducible k-points): 11 s on 4 vCPUs (AMD EPYC).", "Together these used 6.9 vCPU-minutes."]}}